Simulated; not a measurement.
{"formula": "LaAuOS", "space_group": "Cmme", "property": "band gap under pressure", "method": {"name": "r²SCAN, from cells of slightly less and more volume with the shape and atoms relaxed, at 0 K", "program": "dft", "known_error": "In our tests of r²SCAN on nine mostly stiff crystals without moments, the gap's dE/d ln V was on average 1.0 eV from the measured one and its dE/dP 7 meV per GPa, though a soft crystal's error per GPa can be many times that."}, "notes": ["The slopes leave out spin–orbit coupling, which can change them.", "The remaining notes are on the crystal's structure and ground state.", "In our tests on compounds of Rh, Ir, Pd, Pt or Au with oxygen or a halogen, the gap in r²SCAN was typically 30 to 50% narrower than HSE06's, which may itself be too wide.", "With spin–orbit coupling a gap in r²SCAN is usually too narrow, so it needn't be nearer the real one than the gap without."], "caution": "Some of these results are doubtful; see the notes after them.", "structure": {"cell": {"a": 5.86, "b": 5.868, "c": 9.093}, "sites": [["La", "4g", 0, 0.25, 0.3678], ["Au", "4e", 0.25, 0.25, 0], ["O", "4b", 0.25, 0, 0.5], ["S", "4g", 0, 0.25, 0.7951]], "relaxed_in": "r²SCAN", "starting_structure": "a calculated one from the Open Quantum Materials Database"}, "values": {"gap_slope_with_pressure_meV_per_GPa": -16.2, "gap_slope_with_log_volume_eV": 1.33, "least_direct_gap_slope_with_log_volume_eV": 0.93, "hydrostatic_bulk_modulus_GPa": 82.1}, "ground_state": {"method": "r²SCAN", "program": "dft", "energy_above_hull_meV_per_atom": 0, "band_gap_eV": 1.25, "band_gap_with_spin_orbit_eV": 1.11, "magnetic_order": "none"}, "notes_on_the_results": {"notes": ["With 2% less and more volume (steps of 0.02 in ln V), and the shape and atoms relaxed, the pressure changes by +1.72 and −1.57 GPa, which is a bulk modulus of 82.1 GPa. Each 1% of volume changes a by 0.23%, b by 0.34% and c by 0.43%.", "The r²SCAN gap changes by −27 meV when squeezed and by +26 meV when stretched, so dE/d ln V is 1.33 eV and dE/dP is −16.2 meV per GPa.", "The least direct gap changes by −20 meV when squeezed and by +17 meV when stretched, so its dE/d ln V is 0.93 eV and its dE/dP is −11.3 meV per GPa.", "A slope of under 1 eV in the volume is within the method's error, so even its sign is unsure."]}, "run_times": {"this_property": ["r²SCAN relaxation in a fixed cell, 8 runs (8 atoms, 256 k-points): from 8 s to 18 s (both of those: 2 steps) on 16 vCPUs (AMD EPYC), summing to 97 s.", "r²SCAN single point with band energies, 3 runs (8 atoms, 64 k-points, bands at 55 k-points): 9 to 11 s each on 4 vCPUs (AMD EPYC), summing to 30 s.", "Together these used 28 vCPU-minutes."]}}